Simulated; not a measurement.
{"formula": "ScHfPd2Al4", "space_group": "Amm2", "property": "plasma frequency and Fermi velocity", "method": {"name": "r²SCAN", "program": "The DFT code and BoltzTraP2 26.3.1", "known_error": "In our tests on 28 metals, its plasma frequencies missed the measured ones by 13% in the median and were mostly too high, most of all in the magnets Fe and FeSn, at 1.7 and 2.6 times the measured."}, "notes": ["BoltzTraP2 interpolated the bands from 1777 irreducible k-points. The sums over the Fermi surface are at 300 K, without spin–orbit coupling. The plasma frequency is Drude's, unscreened. All electrons are taken to have one mean free path λ, which isn't calculated. Correlations that make electrons heavier are left out."], "structure": {"cell": {"a": 6.592, "b": 4.208, "c": 9.773}, "sites": [["Sc", "2a", 0, 0, 0], ["Hf", "2b", 0.5, 0, 0.1461], ["Pd", "2a", 0, 0, 0.2796], ["Pd", "2b", 0.5, 0, 0.8656], ["Al", "4c", 0.2026, 0, 0.7068], ["Al", "4c", 0.3001, 0, 0.438]], "relaxed_in": "r²SCAN", "starting_structure": "a calculated one from the Open Quantum Materials Database"}, "values": {"plasma_frequency_eV": 3.55, "rms_fermi_velocity_1e5_m_per_s": 6.51, "resistivity_times_mean_free_path_1e-16_ohm_m2": 27.0, "lowest_plasma_frequency_eV": 1.67, "highest_plasma_frequency_eV": 4.26, "resistivity_times_mean_free_path_along_best_axis_1e-16_ohm_m2": 18.6, "resistivity_times_mean_free_path_along_worst_axis_1e-16_ohm_m2": 101}, "ground_state": {"method": "r²SCAN", "program": "dft", "energy_above_hull_meV_per_atom": 25, "magnetic_order": "none"}, "notes_on_the_results": {"notes": ["The plasma frequency is 4.26 eV along b, 4.10 along c and 1.67 along a, with a root mean square of 3.55. On their own k-mesh, these sums have 0.19 states per eV and atom at the Fermi level.", "The resistivity times λ is 18.6 × 10⁻¹⁶ Ω m² along b, 21.2 along c and 101 along a, with a harmonic mean of 27.0."]}, "run_times": {"this_property": ["r²SCAN single point with band energies (8 atoms, 320 k-points, bands at 108 k-points): 26 s on 4 vCPUs (AMD EPYC).", "r²SCAN single point with band energies, 6 runs (8 atoms, 320 k-points): from 12 s (bands at 264 k-points) to 34 s (bands at 1,777 k-points) on 16 vCPUs (AMD EPYC), summing to 1.7 min.", "BoltzTraP2, band interpolation and Boltzmann transport, 4 runs (8 atoms, 5 bands): from 5 s (264 irreducible k-points) to 18 s (1,777 irreducible k-points) on 4 vCPUs (AMD EPYC), summing to 36 s.", "Together these used 32 vCPU-minutes."]}}